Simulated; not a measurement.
{"fragment": "SiCl2I2", "formula": "SiCl2I2", "face": "IrSi(011)", "about": "Part of a network of reactions for the thermal atomic layer deposition of IrSi on itself. The slab was cut from the crystal at rev-vdW-DF2's lattice (a = 5.556, b = 3.295, c = 6.265 Å), and is 7.4 Å thick, with its lowest 50% of atoms held and Si outermost. In rev-vdW-DF2 it had the lowest surface energy, by only 1 to 3%, of 38 endings of 9 low-index faces that aren't polar, each in its smallest cell, at chemical potentials midway between those of the film's equilibria with its two neighbouring solids. In rev-vdW-DF2's tests of this slab with Cl, CO and an adatom, a finer k-mesh than the energies' moved an energy of adsorption by up to 0.03 eV (1.6%), and more held layers by 0.07 eV (4.1%), where the percentages are of those energies' mean size.", "method": "Plane-wave PAW DFT. rev-vdW-DF2 made the structures and vibrations, from starts that learned potentials proposed, and r²SCAN+rVV10, optB88-vdW and RPBE are single points on those structures. optB88-vdW is close kin to rev-vdW-DF2, so their agreement shows little, and RPBE has no dispersion, so it binds large fragments too weakly. A star marks what is adsorbed. Each fragment is alone in its cell on a clean face, where a film that grows is crowded and rough. Energies are electronic, with no zero-point energy unless they say so. The slab is Ir48Si48, with its lowest 48 atoms held, in a cell of 1.57 nm² by 27.5 Å, with a dipole correction. Its k-mesh is 2×2 shifted for structures and 2×2 shifted for energies, which are extrapolated from a Gaussian smearing of 0.2 eV. Each energy had a search for lower electronic states. rev-vdW-DF2's also tested for a magnet, and the other methods have spin only where it found one. Free molecules and solids were relaxed in rev-vdW-DF2 too, in cells and meshes of their own, and each method has one cutoff for them and the slab. Atoms count as bonded within 1.22 times the sum of their covalent radii plus 0.1 Å, and hollows of different stacking aren't told apart. Wavenumbers are with the slab held still, so by the reduced mass the stretch of a bond to one of its atoms is too low, by up to about half where that atom is much the lighter.", "search": "The learned potential PET-MAD relaxed 112 starts, which were made by bringing the free molecule down onto the face, so a form that lies behind a barrier isn't among them. It then tried 96 changes to the lowest. Another learned potential relaxed 144 more starts. DFT relaxed 5 of the proposed structures.", "known_errors": ["Against 9 binding energies of H, O and small molecules on Ru, Rh and Ir, derived from measurements, the mean absolute error was 0.33 eV (29% of the mean size) in rev-vdW-DF2, 0.49 (43%) in r²SCAN+rVV10, 0.33 (29%) in optB88-vdW and 0.29 (25%) in RPBE. In rev-vdW-DF2, all of them were too strong. RPBE's error is mostly that of NH₃ and two alkanes, which it binds too weakly or not at all. In rev-vdW-DF2, 7 differences between them of over 0.2 eV (0.61 on average) were 25% off, and 100% had the right sign. So rev-vdW-DF2 missed our pass mark (0.2 eV and 25%, with differences under 50% off and 85% right in sign). Trends between faces are barely tested. No measured case had a halogen, a precursor or a large ligand, or was on Mo or a compound.", "A random 75 early fragments were searched again, about three times as hard and from another seed. In rev-vdW-DF2 that found a state over 0.1 eV lower (3% of a mean formation energy) in 6 of them, by at most 0.8 eV. The larger ones among them had had about 50 to 65 starts on PET-MAD, where later ones have 112."], "adsorption_energy_eV": {"reaction": "SiCl2I2(g) → SiCl2I2*", "rev-vdW-DF2": -0.83, "r²SCAN+rVV10": -0.88, "optB88-vdW": -0.88, "RPBE": 0.29, "range": "1.17 eV, 162% of their mean size (0.05 eV without RPBE)", "signs": "differ, but only by RPBE's"}, "formation_energy_eV": {"reaction": "2 HCl(g) + SiH4(g) + 2 HI(g) → SiCl2I2* + 4 H2(g)", "rev-vdW-DF2": -3.69, "r²SCAN+rVV10": -3.87, "optB88-vdW": -3.83, "RPBE": -2.2, "range": "1.67 eV, 49% of their mean size (0.18 eV without RPBE)", "signs": "agree"}, "desorption": {"about": "Whole, by detailed balance with an ideal gas, assuming that every collision sticks with no barrier, on 15 sites a nm². It may react sooner. The adsorbate's atoms vibrate harmonically on a rigid slab, with imaginary modes and those under 50 cm⁻¹ raised to that, which understates the entropy of what is loosely bound.", "°C": [200, 300, 400], "rev-vdW-DF2_zero_point_change_on_adsorbing_eV": 0.0, "free_energy_of_adsorption_at_10_Pa_eV": {"rev-vdW-DF2": [0.49, 0.74, 1.0], "r²SCAN+rVV10": [0.43, 0.69, 0.94], "optB88-vdW": [0.44, 0.69, 0.95]}, "log10_rate_constant_per_s": {"rev-vdW-DF2": [8.8, 10.1, 11.0], "r²SCAN+rVV10": [8.2, 9.6, 10.6], "optB88-vdW": [8.3, 9.7, 10.7], "range": [0.6, 0.5, 0.4]}, "unbound_at_this_structure_or_too_weakly_bound_for_a_rate_in": ["RPBE"]}, "in_rev-vdW-DF2": {"bonded": "I to 1 Si; I to 1 Ir", "bonds_to_the_slab_Å": {"I4–Si(s)": [2.94], "I5–Ir(s)": [2.87]}, "own_bonds_Å": {"Cl1–Si2": 2.06, "Si2–Cl3": 2.06, "Si2–I4": 2.52, "Si2–I5": 2.54}, "bader_charge_e": 0.05, "bader_charges_e": {"Cl1": -0.72, "Si2": 1.92, "Cl3": -0.71, "I4": -0.31, "I5": -0.14}, "work_function_eV": {"clean": 4.95, "with_it": 4.63}, "d_band_centre_of_the_bonded_atoms_when_clean_eV": -2.14, "largest_move_of_a_slab_atom_Å": 0.14, "wavenumbers_cm-1": "20 23 27 34 39 59 79 89 108 120 131 214 343 492 547", "poses_and_their_eV_above_it_on_the_structures_mesh": [["I to 1 Si; I to 1 Ir", 0.0], ["I to 1 Ir; I to 1 Si", 0.0], ["I to 1 Ir", 0.06], ["no bond to the slab", 0.08], ["no bond to the slab", 0.17]], "structure_Å": "Cl1 0.00 0.00 3.43; Si2 -0.22 -2.04 3.64; Cl3 -0.01 -2.53 5.63; I4 -2.56 -2.61 2.91; I5 1.43 -3.19 2.08; Si(s) -1.96 -2.69 0.03; Ir(s) 0.39 -2.38 -0.46"}, "run_times": ["a search for a fragment's poses with the learned potential PET-MAD (101 atoms): 477 s on 16 vCPUs (AMD EPYC).", "relaxations with a learned potential, and not DFT (101 atoms): 15 s on one shared H100.", "rev-vdW-DF2 relaxation of a slab, 6 runs (96 to 101 atoms): 55 to 414 s each on 16 vCPUs (AMD EPYC, Intel Xeon).", "rev-vdW-DF2 single point on a slab, with a search for lower electronic states, 4 runs (96 to 101 atoms): 26 to 872 s each on 16 vCPUs (AMD EPYC, Intel Xeon).", "r²SCAN+rVV10 single point on a slab, with a search for lower electronic states, 2 runs (96 to 101 atoms): 161 to 190 s each on 16 vCPUs (AMD EPYC).", "optB88-vdW single point on a slab, with a search for lower electronic states, 2 runs (96 to 101 atoms): 31 to 50 s each on 16 vCPUs (AMD EPYC).", "RPBE single point on a slab, with a search for lower electronic states, 2 runs (96 to 101 atoms): 26 to 38 s each on 16 vCPUs (AMD EPYC).", "rev-vdW-DF2 force constants of an adsorbate by finite differences in the DFT code (101 atoms): 929 s on 16 vCPUs (Intel Xeon)."]}